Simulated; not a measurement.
{"formula": "RbKBa2Br6", "space_group": "R3", "property": "refractive index and optical absorption", "method": {"name": "r²SCAN+rVV10 by independent particles, moved to HSE06's gap, without excitons, local fields, phonons or spin–orbit coupling", "program": "dft", "known_error": "In our tests on 54 crystals with direct gaps over 1.2 eV, it missed the refractive index measured below the gap by 3% on average, while Abbe numbers were about a quarter too high, and absorption near the edge was often only half the measured."}, "notes": ["The onsets rest on HSE06's gap, which is too narrow in such halides, and leave out excitons, which lower a real edge and so take back part of that error. In our tests on five, that gap lay from 1.5 eV under the measured edge of absorption to 0.3 above it.", "The remaining notes are on the crystal's structure and ground state.", "The gap of a halide in r²SCAN+rVV10 is typically 25 to 35% too narrow, by our tests."], "caution": "Some of these results are doubtful; see the notes after them.", "structure": {"cell": {"a": 8.363, "c": 21.027}, "sites": [["Rb", "3a", 0, 0, 0], ["K", "3a", 0, 0, 0.494], ["Ba", "3a", 0, 0, 0.2811], ["Ba", "3a", 0, 0, 0.7842], ["Br", "9b", 0.0129, 0.3018, 0.8831], ["Br", "9b", 0.0339, 0.638, 0.0505]], "relaxed_in": "r²SCAN+rVV10", "starting_structure": "a calculated one from the Alexandria database"}, "values": {"refractive_index_at_long_wavelengths": 1.65, "electronic_permittivity": 2.71, "refractive_index_at_589_nm": 1.67, "refractive_index_at_589_nm_by_polarisation": {"across c": 1.68, "along c": 1.66}, "birefringence_at_long_wavelengths": 0.012, "birefringence_at_589_nm": 0.013, "abbe_number": 35, "onset_of_direct_absorption_at_1_per_μm_eV": 5.79, "onset_above_band_gap_eV": 0.06, "onset_of_direct_absorption_at_10_per_μm_eV": 6.52, "direct_absorption_at_589_nm_per_μm": 0, "efficiency_of_an_ideal_solar_cell_0.5_μm_thick_by_direct_absorption_percent": 0.0}, "ground_state": {"method": "r²SCAN+rVV10", "program": "dft", "energy_above_hull_meV_per_atom": 87, "magnetic_order": "none"}, "notes_on_the_results": {"notes": ["Every transition is moved up by 0.68 eV, which makes the least direct gap 5.73 eV, as in HSE06. That is also its band gap.", "The transition across r²SCAN+rVV10's least direct gap, at Γ, is allowed: its Kane energy 2|p|²/m is 1.86 eV, as a mean over polarisations (0.00 across c and 5.6 along c). Another strong transition lies only 0.07 eV higher, and isn't counted.", "The polarisations' onsets lie close together: their spread, from where one reaches 1 per μm to where all do, is 0.06 eV.", "Up to 13 eV, the mean ε₂, smoothed by 0.1 eV, has peaks of 4.6 at 7.2 eV, 3.5 at 8.4 eV and 3.2 at 9.4 eV.", "Spin–orbit coupling, which is left out, narrows the least direct gap by 0.16 eV, and may move the onsets by as much."]}, "run_times": {"this_property": ["HSE06 single point with band energies (10 atoms, 16 k-points, bands at 2 k-points): 18 s on 16 vCPUs (Intel Xeon).", "r²SCAN+rVV10 single point with independent-particle optics (10 atoms, 50 k-points, 121 bands, k·p interpolation between the k-points): 67 s on 4 vCPUs (Intel Xeon).", "r²SCAN+rVV10 single point with independent-particle optics (10 atoms, 50 k-points, 1 k-point for the optics, 47 empty bands): 58 s on 4 vCPUs (Intel Xeon).", "Together these used 13 vCPU-minutes."]}}